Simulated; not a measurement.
{"material": "amorphous SiO₂/largely crystalline HfO₂ with an oxide layer of 50% C and 50% Ta", "family": "dipole layers between amorphous silica and largely crystalline hafnia", "design": {"dopant": "Ta", "codopant": "C", "share": 50}, "added_cations_1e14_per_cm2": {"C": 3.63, "Ta": 3.63}, "method": "Learned potentials made this structure. NEP89 quenched the two films, and PET-MAD relaxed them, and then, with every mass set to 25 u, melted the middle of the stack at 5000 K, held it at 3200 K for 4.5 ps, cooled it to 1400 K in 9 ps and then to 100 K, and relaxed it. r²SCAN at 500 eV (PAW, Γ point, dipole correction) then relaxed it for up to 12 steps, towards 0.12 eV/Å. Atoms tagged 0 stayed where the potentials put them, and those tagged 2 moved as one body. The undoped stacks' and crystalline oxides' values were calculated beforehand in the DFT code, with the same PAW files. A threshold shift is the vacuum step of a blank, which is the same stack with a layer of HfO₂, less this stack's. In trials with C alone, no chain of bonds joined the silica to the hafnia in 12 of 16 cells. The shift of such a cell is that of two separate faces with the oxide between them, and not of a bonded gate stack. About half of the carbon was free CO₂.", "check_against_measurements": "This method missed its check: for six elements, differences between mean shifts were 0.32 V off, where 0.25 was allowed and predicting no change gives 0.44. That supports a large change's direction, and not its size. The other quantities are unchecked.", "limits": "There is no silicon channel, gate metal or fixed charge, and the layer was put at the interface by hand. The potentials have no explicit long-range electrostatics. PET-MAD's energies favour large dipoles more than r²SCAN's do, so it probably exaggerates differences between layers. The slab's free faces can set its gap. The melt's height is fixed by an assumed volume for each oxide, which the added thickness mostly repeats.", "note": "This is one small glass. Its step scatters from glass to glass by 0.6 to 1.2 V, depending on the layer, so only the mean of many is a prediction. A state's shares are as the DFT code divides it among the atoms, and another division would give other shares.", "zero_of_the_shifts": "The blank only adds HfO₂ to HfO₂, which should shift nothing, yet its vacuum step lies 0.26 ± 0.05 V from that of the stack with no layer, for an unknown cause. So the zero of these shifts is unsure by about that much, and those from the blank were mostly more negative than the measured ones.", "threshold_shift_of_all_cells_V": {"mean": -0.28, "standard_error": 0.088, "cells": 122, "mean_from_the_stack_with_no_layer": -0.017}, "r2SCAN": {"vacuum_step_hafnia_less_silica_eV": -0.356, "slab_gap_eV": 4.19, "highest_filled_state_shares": {"O": 0.95, "Si": 0.0, "Hf": 0.05, "Ta": 0.0, "C": 0.0}, "lowest_empty_state_shares": {"O": 0.34, "Si": 0.0, "Hf": 0.14, "Ta": 0.51, "C": 0.0}, "threshold_shift_V": -1.571, "largest_force_left_eV_per_angstrom": 0.115, "dopants": {"C": {"effective_coordination_number": 2.0, "oxygen_bond_angstrom": 1.161, "share_of_its_oxygens_on_Si": 0.0, "share_of_its_oxygens_on_Hf": 0.0}, "Ta": {"effective_coordination_number": 4.96, "oxygen_bond_angstrom": 1.936, "share_of_its_oxygens_on_Si": 0.0, "share_of_its_oxygens_on_Hf": 0.95}}, "Si_O_Si_bridges": 46, "oxygens_on_one_Si": 3, "O_O_bonds": 0}, "structure_from_the_learned_potentials": {"cell_angstrom": [10.5, 10.5, 30.0], "elements": "O O O O Si O O Si Si Si O O Si O O O O Si Si O O O O O Si Si O Si O O O O O Si Si Si O Si Si Si Si O O O O O O Si O O O O O O O O O O Si Si Si O O Si O O Si O O O Si O O O O O Hf O O Hf O O O O Hf O O O O O O O Hf O Hf O Hf O O Hf O O Hf Hf Hf Hf O Hf Hf O O Hf O O Hf O O O O O O Hf Hf O Hf O O O O O Hf Hf Hf O O Hf O Hf O O Hf O O O O Ta O O O C Ta O C O O O O O O O O O O O O Ta C O Ta C", "tags": "10110100000110001001000101100101011111111000110110010101111011101001000121111222212212211111221112221112111221121212212121112112121222221221122211111111111111111111111111", "positions_angstrom": [[1.614, 5.163, 10.276], [8.428, 9.501, 7.41], [1.299, 2.608, 9.539], [0.342, 6.362, 12.252], [6.46, 1.243, 5.933], [8.214, 6.956, 11.915], [7.334, 5.438, 5.65], [0.918, 10.482, 6.447], [5.293, 10.36, 8.178], [8.407, 6.592, 6.109], [3.147, 2.494, 6.016], [8.614, 2.153, 13.847], [6.987, 7.782, 11.218], [2.041, 4.934, 5.986], [6.105, 4.55, 7.9], [6.341, 0.931, 7.526], [5.157, 10.256, 9.766], [0.314, 2.493, 8.26], [7.405, 8.448, 8.105], [1.924, 9.832, 10.227], [0.814, 1.424, 7.17], [8.409, 8.034, 5.278], [5.873, 8.886, 7.717], [4.452, 5.184, 10.087], [0.693, 5.272, 6.854], [5.338, 10.172, 11.379], [5.558, 1.19, 11.862], [3.574, 0.929, 6.062], [9.287, 2.164, 8.653], [5.395, 2.802, 9.723], [3.861, 0.274, 7.537], [3.942, 9.679, 11.99], [2.281, 0.068, 5.549], [0.662, 9.383, 9.29], [1.751, 6.734, 13.002], [9.407, 5.852, 11.719], [3.16, 6.066, 12.393], [0.573, 6.251, 9.581], [9.067, 1.239, 9.989], [8.653, 2.92, 12.432], [2.719, 8.893, 11.291], [7.872, 6.982, 7.601], [10.147, 10.115, 5.499], [5.003, 0.852, 5.263], [6.572, 9.224, 11.884], [0.411, 7.856, 9.808], [0.218, 3.897, 7.519], [6.373, 2.124, 10.826], [8.012, 4.939, 18.342], [9.927, 5.966, 6.083], [1.153, 6.205, 8.082], [5.656, 6.879, 11.47], [7.592, 0.254, 5.273], [1.875, 8.321, 12.563], [3.555, 4.084, 8.027], [7.46, 1.106, 10.119], [3.353, 7.653, 10.409], [7.189, 3.176, 11.726], [1.897, 3.626, 10.635], [6.264, 4.364, 6.268], [4.138, 6.401, 11.106], [9.918, 10.364, 9.742], [9.636, 5.655, 10.096], [4.898, 4.13, 8.94], [9.534, 2.027, 11.35], [6.743, 2.852, 5.818], [3.355, 4.049, 6.401], [9.208, 4.445, 12.489], [0.94, 9.397, 7.651], [4.732, 4.597, 5.713], [8.635, 9.6, 5.8], [7.428, 8.222, 9.717], [4.68, 9.627, 22.921], [0.949, 9.832, 18.67], [7.482, 2.93, 16.426], [8.862, 5.198, 15.592], [0.05, 6.11, 15.993], [7.449, 0.881, 24.681], [2.152, 9.626, 22.715], [0.909, 2.628, 24.303], [7.449, 7.883, 24.693], [7.792, 7.86, 18.705], [7.449, 4.376, 24.687], [5.006, 4.382, 24.73], [2.058, 2.604, 20.505], [5.006, 7.876, 24.732], [4.685, 2.63, 22.916], [3.236, 6.059, 19.067], [1.001, 7.91, 20.357], [0.867, 0.89, 20.618], [8.337, 4.385, 21.006], [5.11, 8.163, 17.648], [6.154, 2.628, 24.31], [9.928, 9.627, 22.924], [4.583, 4.342, 19.041], [3.772, 9.704, 19.395], [7.53, 2.511, 20.651], [5.007, 0.88, 24.732], [7.4, 6.136, 22.732], [6.153, 9.627, 24.313], [3.4, 3.257, 15.013], [3.321, 7.784, 21.105], [8.272, 1.333, 15.648], [0.904, 6.128, 24.306], [9.98, 4.252, 19.004], [2.058, 9.7, 20.516], [4.514, 6.752, 14.735], [3.566, 7.878, 23.201], [6.149, 6.129, 24.313], [0.849, 4.361, 20.557], [10.249, 7.676, 17.124], [8.813, 7.88, 23.214], [5.988, 1.324, 14.7], [7.399, 9.629, 22.728], [7.693, 6.334, 20.4], [4.683, 6.13, 22.913], [10.262, 4.382, 24.734], [0.896, 2.568, 18.75], [2.202, 7.881, 24.679], [9.816, 1.117, 16.883], [9.929, 6.131, 22.92], [1.948, 6.086, 20.639], [7.414, 9.702, 20.538], [3.376, 0.947, 21.09], [3.569, 4.379, 23.198], [8.529, 0.855, 21.193], [6.146, 8.091, 20.707], [2.156, 2.63, 22.715], [5.771, 5.776, 19.837], [2.203, 4.375, 24.672], [4.624, 7.629, 19.545], [3.571, 0.878, 23.198], [8.817, 4.38, 23.213], [10.262, 0.879, 24.732], [9.932, 2.632, 22.92], [0.908, 9.626, 24.305], [8.692, 8.047, 21.077], [8.82, 0.879, 23.21], [2.202, 0.876, 24.669], [3.375, 4.322, 21.002], [9.971, 8.186, 19.004], [2.153, 6.134, 22.719], [10.26, 7.876, 24.737], [7.405, 2.634, 22.726], [2.666, 3.14, 11.844], [10.324, 0.942, 18.701], [0.486, 4.896, 17.432], [1.314, 2.397, 14.477], [8.943, 2.41, 19.192], [5.118, 0.583, 14.924], [7.272, 4.821, 16.663], [4.267, 10.345, 15.154], [2.36, 2.83, 14.716], [1.481, 6.393, 14.552], [10.002, 10.207, 14.418], [5.971, 4.959, 14.542], [3.557, 2.408, 19.04], [9.706, 6.213, 19.63], [9.544, 7.942, 14.394], [8.989, 10.031, 19.147], [7.057, 6.894, 16.265], [6.007, 0.807, 21.096], [7.452, 9.983, 16.119], [5.917, 2.776, 19.492], [5.418, 4.698, 17.284], [6.858, 8.472, 17.17], [9.788, 9.07, 14.409], [6.243, 10.371, 18.802], [4.846, 0.914, 19.635], [5.228, 5.859, 14.636]]}, "structure_after_r2SCAN": {"cell_angstrom": [10.5, 10.5, 30.0], "elements": "O O O O Si O O Si Si Si O O Si O O O O Si Si O O O O O Si Si O Si O O O O O Si Si Si O Si Si Si Si O O O O O O Si O O O O O O O O O O Si Si Si O O Si O O Si O O O Si O O O O O Hf O O Hf O O O O Hf O O O O O O O Hf O Hf O Hf O O Hf O O Hf Hf Hf Hf O Hf Hf O O Hf O O Hf O O O O O O Hf Hf O Hf O O O O O Hf Hf Hf O O Hf O Hf O O Hf O O O O Ta O O O C Ta O C O O O O O O O O O O O O Ta C O Ta C", "tags": "10110100000110001001000101100101011111111000110110010101111011101001000121111222212212211111221112221112111221121212212121112112121222221221122211111111111111111111111111", "positions_angstrom": [[1.624, 5.2, 10.288], [8.428, 9.501, 7.41], [1.303, 2.637, 9.53], [0.438, 6.464, 12.318], [6.46, 1.243, 5.933], [8.318, 7.141, 11.956], [7.334, 5.438, 5.65], [0.918, 10.482, 6.447], [5.293, 10.36, 8.178], [8.407, 6.592, 6.109], [3.147, 2.494, 6.016], [8.742, 2.427, 13.76], [7.073, 7.887, 11.227], [2.041, 4.934, 5.986], [6.105, 4.55, 7.9], [6.341, 0.931, 7.526], [5.213, 10.316, 9.769], [0.314, 2.493, 8.26], [7.405, 8.448, 8.105], [2.062, 9.963, 10.064], [0.814, 1.424, 7.17], [8.409, 8.034, 5.278], [5.873, 8.886, 7.717], [4.498, 5.244, 10.048], [0.693, 5.272, 6.854], [5.416, 10.266, 11.388], [5.63, 1.281, 11.881], [3.574, 0.929, 6.062], [9.287, 2.164, 8.653], [5.401, 2.806, 9.71], [3.861, 0.274, 7.537], [4.01, 9.773, 11.955], [2.281, 0.068, 5.549], [0.729, 9.444, 9.285], [1.872, 6.985, 12.903], [9.495, 6.035, 11.745], [3.241, 6.242, 12.308], [0.624, 6.315, 9.587], [9.102, 1.265, 10.002], [8.719, 3.097, 12.317], [2.851, 9.027, 11.128], [7.872, 6.982, 7.601], [10.147, 10.115, 5.499], [5.003, 0.852, 5.263], [6.638, 9.315, 11.884], [0.559, 7.922, 9.823], [0.218, 3.897, 7.519], [6.422, 2.188, 10.808], [8.511, 5.885, 18.082], [9.927, 5.966, 6.083], [1.153, 6.205, 8.082], [5.766, 6.939, 11.411], [7.592, 0.254, 5.273], [1.893, 8.503, 12.311], [3.555, 4.084, 8.027], [7.5, 1.128, 10.144], [3.518, 7.773, 10.29], [7.25, 3.296, 11.615], [1.941, 3.66, 10.6], [6.264, 4.364, 6.268], [4.242, 6.503, 11.03], [9.983, 10.401, 9.779], [9.671, 5.824, 10.116], [4.898, 4.13, 8.94], [9.589, 2.127, 11.304], [6.743, 2.852, 5.818], [3.355, 4.049, 6.401], [9.248, 4.605, 12.41], [0.94, 9.397, 7.651], [4.732, 4.597, 5.713], [8.635, 9.6, 5.8], [7.491, 8.29, 9.71], [5.253, 10.836, 22.759], [1.452, 10.948, 18.514], [7.796, 3.789, 16.277], [9.253, 6.025, 15.351], [0.328, 7.066, 15.856], [8.022, 2.089, 24.518], [2.724, 10.834, 22.552], [1.482, 3.836, 24.141], [8.021, 9.092, 24.53], [8.274, 8.896, 18.511], [8.021, 5.584, 24.524], [5.578, 5.59, 24.567], [2.583, 3.784, 20.342], [5.578, 9.084, 24.57], [5.257, 3.838, 22.754], [3.797, 7.265, 18.911], [1.528, 9.017, 20.135], [1.418, 2.033, 20.451], [8.879, 5.554, 20.828], [5.646, 9.259, 17.454], [6.726, 3.836, 24.147], [10.5, 10.835, 22.761], [5.088, 5.543, 18.892], [4.305, 10.892, 19.23], [8.05, 3.692, 20.503], [5.579, 2.088, 24.57], [7.972, 7.344, 22.569], [6.725, 10.836, 24.15], [3.446, 3.984, 14.828], [3.86, 8.995, 20.937], [8.669, 2.157, 15.691], [1.476, 7.336, 24.143], [10.44, 5.384, 18.91], [2.598, 10.831, 20.334], [4.864, 7.524, 14.418], [4.138, 9.086, 23.038], [6.721, 7.337, 24.15], [1.393, 5.564, 20.394], [10.562, 8.746, 16.897], [9.385, 9.088, 23.052], [5.979, 2.203, 14.8], [7.971, 10.838, 22.565], [8.192, 7.536, 20.311], [5.255, 7.338, 22.75], [10.834, 5.59, 24.572], [1.377, 3.716, 18.625], [2.775, 9.089, 24.516], [10.33, 2.15, 16.758], [10.501, 7.34, 22.757], [2.525, 7.256, 20.49], [7.937, 10.917, 20.393], [3.913, 2.139, 20.927], [4.141, 5.587, 23.035], [9.088, 2.047, 21.026], [6.681, 9.292, 20.557], [2.728, 3.839, 22.552], [6.324, 6.973, 19.633], [2.775, 5.583, 24.51], [5.17, 8.841, 19.38], [4.143, 2.086, 23.036], [9.389, 5.588, 23.05], [10.834, 2.088, 24.57], [10.504, 3.84, 22.758], [1.48, 10.834, 24.142], [9.226, 9.258, 20.894], [9.392, 2.087, 23.047], [2.774, 2.084, 24.506], [3.925, 5.52, 20.842], [10.456, 9.299, 18.801], [2.725, 7.343, 22.557], [10.832, 9.084, 24.574], [7.977, 3.842, 22.563], [2.803, 3.178, 11.745], [10.841, 2.066, 18.591], [0.912, 6.001, 17.327], [1.199, 3.71, 14.305], [9.434, 3.526, 19.03], [5.013, 1.554, 14.867], [7.694, 5.68, 16.472], [4.062, 11.4, 14.954], [2.327, 3.84, 14.552], [1.791, 6.93, 14.49], [10.752, 10.966, 14.346], [6.339, 5.731, 14.338], [4.06, 3.622, 18.881], [10.109, 7.359, 19.449], [10.008, 8.778, 14.116], [9.484, 11.142, 18.981], [7.466, 7.73, 15.977], [6.539, 2.019, 20.995], [7.942, 10.821, 15.942], [6.41, 3.992, 19.407], [5.848, 5.74, 17.09], [7.39, 9.285, 16.91], [10.387, 9.876, 14.237], [6.771, 11.639, 18.691], [5.388, 2.148, 19.516], [5.589, 6.631, 14.389]]}, "run_times": ["melt and quench of 2 cells with the learned potential PET-MAD, 64 runs (170 atoms): 2,721 to 7,234 s each on 4 vCPUs (AMD EPYC, Intel Xeon).", "r²SCAN relaxation, 125 runs (170 atoms): 143 to 1,451 s each on 16 vCPUs (AMD EPYC, Intel Xeon).", "HSE06 single point, 4 runs (170 atoms): 526 to 774 s each on 16 vCPUs (AMD EPYC, Intel Xeon)."]}